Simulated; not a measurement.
{"formula": "Fr2AgMoCl6", "space_group": "Fm-3m", "property": "band gap", "method": {"name": "HSE06, without phonons or spin–orbit coupling", "program": "dft", "known_error": "In our one test on a magnet of a 4d or 5d metal HSE06's gap was about 2 eV wider than the measured one, and in 44 magnetic insulators of 3d metals it missed by 0.7 eV on average."}, "notes": ["Whether the gap is direct is judged in the zone of the magnetic cell, which is twice as large as the crystal's primitive cell and folds its bands.", "Excitations within a partly filled d shell can absorb light far below this gap.", "Spin–orbit coupling, which is left out, may change this gap.", "An atomic sphere holds only a third to three quarters of a 4d or 5d ion's spin.", "The remaining notes are on the crystal's structure and ground state.", "Nearly all the compounds of Fr from which the hull is built are copies of like elements' compounds, so a missing competing phase is likelier than usual.", "r²SCAN+U+rVV10 can choose the wrong magnetic order, or give one to a crystal that really has none."], "caution": "The crystal's structure or ground state is in some doubt; see the notes after the results.", "structure": {"cell": {"a": 10.392}, "sites": [["Fr", "8c", 0.25, 0.25, 0.25], ["Ag", "4a", 0, 0, 0], ["Mo", "4b", 0.5, 0.5, 0.5], ["Cl", "24e", 0.261, 0, 0]], "relaxed_in": "r²SCAN+U+rVV10 (U = 2.7 eV on Mo)", "starting_structure": "a guess, made by putting other elements into another crystal's structure, with its cell estimated from like compounds, by learned potentials and a fit to DFT's volumes"}, "values": {"band_gap_eV": 2.81, "gap_type": "direct", "least_direct_gap_eV": 2.81, "band_gap_with_spin_orbit_eV": null, "sizes_of_the_largest_moments_within_atomic_spheres_μB": {"Mo": 2.13}}, "ground_state": {"method": "r²SCAN+U+rVV10", "program": "dft", "energy_above_hull_meV_per_atom": 0, "band_gap_eV": 2.73, "band_gap_with_spin_orbit_eV": 2.72, "magnetic_order": "antiferromagnetic"}, "notes_on_the_results": {"notes": ["HSE06 with spin–orbit coupling isn't set up here for magnets. The change that the coupling makes in r²SCAN+U+rVV10 would leave a gap of 2.79 eV, but what it does to this partly filled shell there needn't hold in HSE06.", "The remaining notes are on the crystal's structure and ground state.", "The gap in r²SCAN+U+rVV10 may be too narrow, but a U on Mo or W can also open a gap in a crystal that is really a metal."]}, "run_times": {"this_property": ["HSE06 single point, 2 runs (20 atoms, 8 k-points, spin-polarised): 11 to 13 s each on 32 vCPUs.", "PBEsol+U single point (20 atoms, 4 k-points, spin-polarised): 19 s on 4 vCPUs (Intel Xeon).", "Together these used 14 vCPU-minutes."]}}